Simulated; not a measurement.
{"material": "amorphous Nb₆₂Ti₂₃Zr₁₅ oxide", "family": "optical oxide films and glasses", "design": {"base": "Nb", "second": "Zr", "second_percent": 15, "third": "Ti", "third_percent": 23, "fourth": null, "fourth_percent": 0}, "nominal_atomic_percent": {"Nb": 18.73, "O": 69.79, "Ti": 6.95, "Zr": 4.53}, "method": "The learned potential PET-MAD-S 1.6 cooled 6 melts of about 100 atoms (starting temperature 3100 to 3600 K) at 68 to 80 K/ps, with its pressure corrected to DFT's, to 45% of their starting temperature, and then to 300 K in a few ps. r²SCAN+rVV10 then relaxed each glass's atoms and volume at 0 K. Springs kept the hot anions from pairing. So fast a quench leaves more disorder than a real glass has, and the composition may really crystallise or unmix. VASP then calculated the cells in r²SCAN+rVV10 at one k-point, without spin. A learned potential proposes how the ions follow a strain or a field, and directions in which it slides are pinned. That can leave one cell's modulus a fifth too high. The moduli are Voigt's averages, an upper bound. Neighbours are counted within 1.32 times the cation's usual distance to its three nearest anions, and their means are over the cations. The mean bond length averages each kind of bond's median. The formation energy is from the elements' crystals and molecules, with no correction. The electrons' responses are plain r²SCAN's. The spectrum is of independent electrons on a finer mesh, with the empty bands raised by HSE06's shift. Tauc's line is fitted where α is 30,000 to 200,000 per cm, and no gap is given where it ends well below the cells' lowest transitions. The index is at 633 nm, from ε∞ in a finite field, with that spectrum's dispersion.", "check_against_measurements": {"summary": "Against measurements on dense films and bulk glasses of oxides and oxynitrides, this method's mean error, and its root-mean-square error in a change, were: density 1% low and 5% (45 cases); Young's modulus 18% low and 21% (29 cases); index 1% high and 3% (34 cases); dielectric constant κ 3% low and 37% (76 cases); Tauc gap 13% low and 23% (31 cases, and 1 with no value). Over amorphous materials of all sorts, they were 1% high and 2% for 50 bond lengths, and 1% high and 13% for 53 coordination numbers. No formation energy or thermal conductivity was compared.", "properties": {"density": {"bar": "met", "least_change_taken_as_resolved": "12%"}, "Young's modulus": {"bar": "missed, with an error in a change of 21% (23% among films), against a bar of 11% and 64% for predicting no change", "least_change_taken_as_resolved": "26%"}, "refractive index": {"bar": "missed, with an error in a change of 4.1% among films, against a bar of 3.5% and 19% for predicting no change", "least_change_taken_as_resolved": "7%"}, "dielectric constant κ": {"bar": "missed, with an error in a change of 37% (45% among films), against a bar of 15% and 90% for predicting no change", "least_change_taken_as_resolved": "57%"}, "Tauc gap": {"bar": "missed, with an error in a change of 23%, against a bar of 9% and 39% for predicting no change", "least_change_taken_as_resolved": "26%"}, "mean bond length": {"bar": "missed, with an error in a change of 2.7% among films, against a bar of 2% and 22% for predicting no change", "least_change_taken_as_resolved": "4%"}, "mean coordination number": {"bar": "missed, with an error in a change of 13% (15% among films), against a bar of 10% and 69% for predicting no change", "least_change_taken_as_resolved": "17%"}}}, "density_g_per_cm3": {"mean": 4.46, "standard_error": 0.074, "cells": 6}, "youngs_modulus_gpa": {"mean": 86.108, "standard_error": 5.101, "cells": 6}, "refractive_index": {"mean": 2.225, "standard_error": 0.015, "cells": 4}, "static_dielectric_constant": {"mean": 24.096, "standard_error": 0.955, "cells": 4}, "tauc_gap_ev": {"mean": 4.135, "standard_error": 0.013, "cells": 4}, "mean_coordination": {"mean": 5.74, "standard_error": 0.041, "cells": 6}, "mean_bond_length_angstrom": {"mean": 1.987, "standard_error": 0.005, "cells": 6}, "formation_energy_ev_per_atom": {"mean": -3.046, "standard_error": 0.008, "cells": 6}, "neighbours": {"Nb": {"O": {"number": 5.661, "median_distance_angstrom": 1.966}}, "O": {"Nb": {"number": 1.517, "median_distance_angstrom": 1.966}, "Ti": {"number": 0.555, "median_distance_angstrom": 1.938}, "Zr": {"number": 0.414, "median_distance_angstrom": 2.13}}, "Ti": {"O": {"number": 5.524, "median_distance_angstrom": 1.938}}, "Zr": {"O": {"number": 6.407, "median_distance_angstrom": 2.13}}}, "spectrum": {"note": "Near and below the gap it includes the defect states that so fast a quench leaves.", "photon_energy_ev": [3.1, 3.6, 4.1, 4.6, 5.1, 5.6, 6.1, 6.6, 7.1], "epsilon_2": [0.0, 0.0, 0.026, 0.741, 2.922, 5.042, 6.114, 6.141, 5.764]}, "notes_on_the_results": {"remarks": ["HSE06's highest filled and lowest empty levels at Γ, which may be a defect's, lie 4.11, 4.03, 4.16, 4.22 eV apart in the cells. It puts the six levels on each side of the gap 1.11 eV further apart, on average, than r²SCAN does.", "Tauc's line is fitted to the cells' mean r²SCAN spectrum of independent electrons, raised by that much, where α is 30,000 to 200,000 cm⁻¹. α first reaches 10,000 cm⁻¹ at 4.25 eV and 100,000 cm⁻¹ at 4.75 eV.", "The cells' own indices are 2.209, 2.210, 2.210, 2.268, and those cells' mean density is 4.448 g/cm³."]}, "run_times": ["melt and quench on the learned potential PET-MAD-S 1.6, 6 runs (96 to 103 atoms): 3,389 to 4,074 s each on 4 vCPUs (Intel Xeon).", "r²SCAN+rVV10 relaxation in VASP, 6 runs (96 to 103 atoms): 526 to 2,192 s each on 16 vCPUs (AMD EPYC, Intel Xeon).", "r²SCAN response to a field in VASP, 4 runs (99 to 103 atoms): 1,895 to 3,847 s each on 16 vCPUs (AMD EPYC, Intel Xeon).", "r²SCAN+rVV10 force constants in VASP, 4 runs (99 to 103 atoms): 684 to 1,448 s each on 16 vCPUs (AMD EPYC, Intel Xeon).", "r²SCAN+rVV10 elastic constants in VASP, 6 runs (96 to 103 atoms): 783 to 1,351 s each on 16 vCPUs (AMD EPYC, Intel Xeon).", "HSE06 levels in VASP, 4 runs (99 to 103 atoms): 245 to 309 s each on 16 vCPUs (AMD EPYC, Intel Xeon).", "r²SCAN optical spectrum in VASP, 4 runs (99 to 103 atoms): 691 to 1,161 s each on 16 vCPUs (AMD EPYC, Intel Xeon)."]}